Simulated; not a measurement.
{"formula": "K2RuBr4Cl2", "space_group": "C2/m", "property": "orbital make-up of the electronic states", "method": {"name": "r²SCAN+rVV10, with Löwdin's projections of the states", "program": "our DFT code", "known_error": "In our tests on 61 crystals, our DFT code and VASP agreed within 0.05 eV on a centre and 1 point on a share nine times in ten, but another choice of orbitals often changes a share by 10 to 60% of itself, and typically moves a centre by 0.1 eV, or by 0.3 for an early metal's d and 0.7 for a metal's p."}, "notes": ["Our DFT code projects the states on free atoms' orbitals, made orthogonal by Löwdin's method, and our own script averages over energy, so counts and shares are approximate.", "A shell's centre is the mean energy of the middle 80% of its filled states, over all its element's atoms, and its marks are the means around their 10% and 90% points. Its count includes its share of the bonds, so a formally empty shell has one too.", "Energies are from the valence-band top, and states are counted down to −12 eV, or −17 for K 3p, Br 4p and Cl 3p. A shell may have gaps between its marks, so its centre is a mean and needn't be a level. Weight in a distant band can pull a mark far out, and the centre too.", "The shares of the highest filled and the lowest empty state are means over any states that are degenerate with them. Those within 0.3 eV can differ, since a flatter band nearby can outweigh that state.", "The rest of the states lies in shells that aren't named, such as most elements' outer s, or in no orbital, as between the atoms. Most metals' empty p shells aren't projected on, so their neighbours' counts and shares take in part of that weight.", "These states are calculated without spin–orbit coupling, which would split Br 4p.", "The remaining notes are on the crystal's structure and ground state.", "Without a U, the gap in r²SCAN+rVV10 of a compound with moments on an open d shell can be several times too narrow.", "r²SCAN+rVV10 can choose the wrong magnetic order, or give one to a crystal that really has none."], "caution": "The crystal's structure or ground state is in some doubt; see the notes after the results.", "structure": {"cell": {"a": 11.782, "b": 7.32, "c": 7.449, "beta": 128.46}, "sites": [["K", "4i", 0.249, 0, 0.7232], ["Ru", "2a", 0, 0, 0], ["Br", "8j", 0.0272, 0.241, 0.79], ["Cl", "4i", 0.2466, 0, 0.2874]], "relaxed_in": "r²SCAN+rVV10", "starting_structure": "a calculated one from the Alexandria database"}, "values": {"filled_shells": {"K 3p": {"electrons_per_atom": 6.0, "centre_eV": -12.79, "lower_mark_eV": -12.8, "upper_mark_eV": -12.7}, "Ru 4d": {"electrons_per_atom": 6.4, "centre_eV": -3.27, "lower_mark_eV": -5.0, "upper_mark_eV": -0.5}, "Br 4p": {"electrons_per_atom": 5.4, "centre_eV": -2.21, "lower_mark_eV": -4.2, "upper_mark_eV": -1.0}, "Cl 3p": {"electrons_per_atom": 5.4, "centre_eV": -3.05, "lower_mark_eV": -5.1, "upper_mark_eV": -1.3}}, "shares_within_0.3_eV_of_the_valence_band_top_percent": {"Ru 4d": 61, "Br 4p": 37, "the rest": 2}, "shares_within_0.3_eV_of_the_conduction_band_bottom_percent": {"Ru 4d": 69, "Cl 3p": 16, "Br 4p": 13, "the rest": 2}, "shares_of_the_highest_filled_state_percent": {"Ru 4d": 59, "Br 4p": 40, "the rest": 1}, "shares_of_the_lowest_empty_state_percent": {"Ru 4d": 72, "Cl 3p": 15, "Br 4p": 10, "the rest": 4}}, "ground_state": {"method": "r²SCAN+rVV10", "program": "our DFT code", "energy_above_hull_meV_per_atom": 0, "magnetic_order": "antiferromagnetic"}, "notes_on_the_results": {"notes": ["The highest energy at which K 3p holds most of the states is −12.72 eV, and the next band begins 7.20 eV above that.", "The remaining notes are on the crystal's structure and ground state.", "The ground state leaves out spin–orbit coupling, which is strong on Ru, and can change or remove the moments, and with them the order and any gap."]}, "run_times": {"this_property": ["Our DFT code, r²SCAN+rVV10 single point with density of states (18 atoms, 4×4×4 k-mesh, 384-point k-mesh for the density of states, spin-polarised): 96 s on 16 vCPUs (Intel Xeon)."]}}